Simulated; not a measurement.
{"formula": "CsPtSn2", "space_group": "Cmcm", "property": "relaxed structure and formation energy", "method": {"name": "r²SCAN", "program": "our DFT code", "known_error": "On alloys and other crystals with few anions or none in our tests, it missed measured formation enthalpies by 0.05 eV per atom and volumes by 1.5% on average. Its competing phases and elements may have used any of our builds. Put on one zero, their energies agreed within 0.13 meV per atom in nine of ten, but about one magnetic run in fifty ended in another state."}, "notes": ["A learned potential took the relaxation's first steps, and DFT finished it. No distortion of lower symmetry was looked for, except any that an order of spins or orbitals brings, so the crystal may be unstable against one.", "The values with spin–orbit coupling rest on a further run, with no atom moved. All the others leave it out. In our tests on six compounds, our DFT code and VASP differed by 0.01 eV per atom on average in the coupling's effect on the formation energy.", "The hull is built from a list of measured and predicted phases of these elements, in the same method. Most of those were relaxed by a learned potential and then loosely by DFT, which in a few left the potential's cell as it was.", "In our tests the cohesive energies of 22 transition metals missed by 0.4 eV per atom on average, and a compound carries its elements' errors in proportion.", "The states at the Fermi level are averaged over about 0.1 eV.", "The formation energy is relative to bcc Cs, fcc Pt and grey Sn.", "Our list of phases has no other structure of this formula, so none was compared.", "r²SCAN puts grey tin, the reference for Sn, about 0.1 eV per atom too far below white tin, the metal (against the real difference in Mehl et al., arXiv:2010.07168). So a metal's formation energy can be about 0.1 eV too high for each Sn atom, as our fit to measured intermetallics also finds, with a wide scatter. That changes its energy above the hull only where elemental Sn is a competing phase."], "structure": {"cell": {"a": 4.394, "b": 14.678, "c": 7.796}, "sites": [["Cs", "4c", 0, 0.0374, 0.25], ["Pt", "4c", 0, 0.7723, 0.25], ["Sn", "8f", 0, 0.3214, 0.0527]], "relaxed_in": "r²SCAN", "before_relaxation": {"source": "a calculated one from the Alexandria database", "space_group": "Cmcm", "cell": {"a": 4.432, "b": 14.659, "c": 7.866}, "sites": [["Cs", "4c", 0, 0.0388, 0.25], ["Pt", "4c", 0, 0.7754, 0.25], ["Sn", "8f", 0, 0.3224, 0.051]]}}, "values": {"formation_energy_eV_per_atom": -0.483, "energy_above_hull_meV_per_atom": 30, "cohesive_energy_eV_per_atom": 3.7, "band_gap_eV": 0.0, "states_at_fermi_level_per_eV_per_atom": 0.43, "unenhanced_sommerfeld_coefficient_mJ_per_K2_per_mol_of_atoms": 1.02, "density_g_per_cm3": 7.47, "volume_Å3_per_atom": 31.42, "magnetic_order": "none", "formation_energy_with_spin_orbit_eV_per_atom": -0.463, "band_gap_with_spin_orbit_eV": 0.0, "states_at_fermi_level_with_spin_orbit_per_eV_per_atom": 0.45, "dimensions_of_bonding": 3, "is_polar": false, "nearest_neighbours_Å": {"Pt–Sn": 2.73, "Cs–Sn": 3.83}, "neighbours": {"Cs": "8 Sn (4 at 3.83 and 4 at 4.15 Å), 3 Pt (1 at 3.89 and 2 at 4.09 Å) and 4 Cs (2 at 4.05 and 2 at 4.39 Å) [2 more Sn at 4.44 Å]", "Pt": "6 Sn (2 at 2.73 and 4 at 2.78 Å) and 3 Cs (1 at 3.89 and 2 at 4.09 Å)", "Sn": "3 Pt (1 at 2.73 and 2 at 2.78 Å), 3 Sn (1 at 3.08 and 2 at 3.15 Å) and 4 Cs (2 at 3.83 and 2 at 4.15 Å) [1 more Cs at 4.44 Å]"}, "lowest_mixture_of_other_formulas": [{"formula": "CsSn", "space_group": "P-43n", "share_of_atoms": 0.5, "formation_energy_eV_per_atom": -0.419, "structure_is_from": "the Materials Project"}, {"formula": "PtSn", "space_group": "P6_3/mmc", "share_of_atoms": 0.5, "formation_energy_eV_per_atom": -0.607, "structure_is_from": "the Materials Project"}], "energy_above_that_mixture_meV_per_atom": 30}, "notes_on_the_results": {"notes": ["The relaxed crystal is itself among the listed phases, one from Alexandria.", "No lower state came from starting with parallel or opposed spins."]}, "run_times": {"relaxation_and_ground_state": ["The learned potential PET-MAD, first guess at the structure, which DFT may not use (8 atoms): 20 s on 4 vCPUs (AMD EPYC).", "Our DFT code, r²SCAN single point, 6 runs (8 atoms): from 10 s (144 k-points, light settings) to 26 s (144 k-points, spin-polarised, light settings) on 4 vCPUs (Intel Xeon), summing to 1.8 min.", "Our DFT code, r²SCAN single point, 3 runs (16 atoms, 72 k-points, spin-polarised, light settings): 6 to 14 s each on 16 vCPUs, summing to 32 s.", "Our DFT code, r²SCAN relaxation (8 atoms, 160 k-points, 7 steps): 13 s on 16 vCPUs (Intel Xeon).", "Our DFT code, r²SCAN single point with band energies (8 atoms, 192 k-points, bands at 190 k-points): 18 s on 16 vCPUs (Intel Xeon).", "Our DFT code, r²SCAN single point with density of states (8 atoms, 80 k-points, 640-point k-mesh for the density of states): 41 s on 4 vCPUs (Intel Xeon).", "Our DFT code, r²SCAN+SOC single point with density of states (8 atoms, 80 k-points, 640-point k-mesh for the density of states): 12 s on 16 vCPUs (AMD EPYC).", "Together these used 31 vCPU-minutes."]}}